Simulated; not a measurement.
{"formula": "Pd7ZnSb2Te2", "space_group": "I4/mmm", "property": "plasma frequency and Fermi velocity", "method": {"name": "r²SCAN", "program": "The DFT code and BoltzTraP2 26.3.1", "known_error": "In our tests on 28 metals, its plasma frequencies missed the measured ones by 13% in the median and were mostly too high, most of all in the magnets Fe and FeSn, at 1.7 and 2.6 times the measured."}, "notes": ["BoltzTraP2 interpolated the bands from 572 irreducible k-points. The sums over the Fermi surface are at 300 K, without spin–orbit coupling. The plasma frequency is Drude's, unscreened. All electrons are taken to have one mean free path λ, which isn't calculated. Correlations that make electrons heavier are left out."], "values": {"plasma_frequency_eV": 4.64, "rms_fermi_velocity_1e5_m_per_s": 6.72, "resistivity_times_mean_free_path_1e-16_ohm_m2": 16.4, "lowest_plasma_frequency_eV": 2.57, "highest_plasma_frequency_eV": 5.39, "resistivity_times_mean_free_path_along_best_axis_1e-16_ohm_m2": 12.4, "resistivity_times_mean_free_path_along_worst_axis_1e-16_ohm_m2": 46.1}, "structure": {"cell": {"a": 3.966, "c": 30.572}, "sites": [["Pd", "2a", 0, 0, 0], ["Pd", "4e", 0, 0, 0.203], ["Pd", "8g", 0, 0.5, 0.0621], ["Zn", "2b", 0, 0, 0.5], ["Sb", "4e", 0, 0, 0.1176], ["Te", "4e", 0, 0, 0.2914]], "relaxed_in": "r²SCAN", "starting_structure": "a calculated one from the Alexandria database"}, "ground_state": {"method": "r²SCAN", "program": "dft", "energy_above_hull_meV_per_atom": 95, "magnetic_order": "none"}, "notes_on_the_results": {"notes": ["The plasma frequency is 5.39 eV in the ab plane and 2.57 along c, with a root mean square of 4.64. On their own k-mesh, these sums have 0.37 states per eV and atom at the Fermi level.", "The resistivity times λ is 12.4 × 10⁻¹⁶ Ω m² in the ab plane and 46.1 along c, with a harmonic mean of 16.4."]}, "run_times": {"this_property": ["r²SCAN single point with band energies (12 atoms, 200 k-points, bands at 40 k-points): 31 s on 4 vCPUs (Intel Xeon).", "r²SCAN single point with band energies, 6 runs (12 atoms, 200 k-points): from 17 s (bands at 119 k-points) to 49 s (bands at 320 k-points) on 16 vCPUs, summing to 3.2 min.", "BoltzTraP2, band interpolation and Boltzmann transport, 4 runs (12 atoms): from 5 s (9 bands, 40 irreducible k-points) to 8 s (11 bands, 572 irreducible k-points) on 4 vCPUs (AMD EPYC), summing to 26 s.", "Together these used 56 vCPU-minutes."]}}